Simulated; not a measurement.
{"formula": "ScAlO3", "space_group": "Pnma", "property": "Bader charges", "method": {"name": "r²SCAN, with Bader's analysis of the density", "program": "our DFT code", "known_error": "In our tests on over 100 crystals, our DFT code's and VASP's mean charges of an element differed by 0.01 e in the median, and by about 0.3 e at most, in perchlorates, where our DFT code's match a calculation with all the electrons."}, "notes": ["A Bader charge is not an oxidation state: in a salt it's usually smaller, and in an alloy it also counts how the atoms share the space.", "Our own script averages the atoms' charges, and gives any maximum of the density on a bond between two like atoms of a non-metal or metalloid to those atoms.", "The remaining notes are on the crystal's structure and ground state.", "The gap in r²SCAN is typically 20 to 30% too narrow, by our tests."], "values": {"mean_charges_e": {"Sc": 2.1, "Al": 2.59, "O": -1.56}, "mean_basin_volumes_Å3": {"Sc": 8.2, "Al": 3.1, "O": 11.7}}, "structure": {"cell": {"a": 5.223, "b": 7.211, "c": 4.928}, "sites": [["Sc", "4c", 0.0695, 0.25, 0.4783], ["Al", "4a", 0, 0, 0], ["O", "4c", 0.4555, 0.25, 0.6208], ["O", "8d", 0.1948, 0.5617, 0.6916]], "relaxed_in": "r²SCAN", "starting_structure": "a measured one from the Crystallography Open Database"}, "ground_state": {"method": "r²SCAN", "program": "our DFT code", "energy_above_hull_meV_per_atom": 14, "magnetic_order": "none"}, "run_times": {"this_property": ["Our DFT code, r²SCAN single point with Bader charges (20 atoms, 216 k-points): 14 s on 4 vCPUs (AMD EPYC)."]}}